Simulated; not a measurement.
{"formula": "Sc2HfGaC", "space_group": "P4/mmm", "property": "optical response and colour of a metal", "method": {"name": "r²SCAN", "program": "dft", "known_error": "In our tests on 21 metals, its reflectance near 633 nm missed the measured one by 4 percentage points in the median, but by 19 to 28 in copper, TiN and AuAl₂, and in an earlier test by 38 in VN."}, "notes": ["The spectrum is that of independent particles, without local fields or spin–orbit coupling. The free electrons' damping isn't calculated, but taken as 0.1 eV. The transitions between bands are smeared by 0.1 eV, and their lifetimes, which would smooth peaks and dips, are left out.", "A reflectance is a flat surface's at normal incidence, and the colour is that of its mirror reflection in daylight. They and ε are means over polarisations. The film is free-standing and has that mean ε, and the sunlight is AM1.5G. The sphere is far smaller than the wavelength, and a value for a range is a mean over photon energy.", "The lowest plasmon is taken as the first energy at which ε₁ rises through zero with an ε₂ under 2, or under 5 if that zero is sharp. The strongest peak of energy loss can lie far higher."], "structure": {"cell": {"a": 4.435, "c": 4.457}, "sites": [["Sc", "2e", 0, 0.5, 0.5], ["Hf", "1a", 0, 0, 0], ["Ga", "1c", 0.5, 0.5, 0], ["C", "1b", 0, 0, 0.5]], "relaxed_in": "r²SCAN", "starting_structure": "a calculated one from the Alexandria database"}, "values": {"unscreened_plasma_energy_of_free_electrons_eV": 3.27, "least_unscreened_plasma_energy_over_polarisations_eV": 3.1, "polarisation_of_plasmon_and_onset": "along c", "lowest_plasmon_eV": 0.81, "interband_onset_eV": 1.09, "width_of_clear_window_above_plasmon_eV": 0.28, "reflectance_percent": {"450 nm": 55, "550 nm": 51, "633 nm": 48, "650 nm": 48}, "permittivity_at_633_nm": {"ε1": 17, "ε2": 19}, "interband_ε2": {"0.5 eV": 0.47, "0.75 eV": 0.06, "1 eV": 0.45, "1.25 eV": 4.7, "1.5 eV": 12, "2 eV": 19, "3 eV": 24, "5 eV": 9.4}, "colour_CIELAB": {"L*": 76, "a*": 1, "b*": -4, "C*": 4}, "sunlight_absorbed_by_an_opaque_piece_percent": 53, "daylight_through_a_10_nm_film_percent": 19, "width_of_hyperbolic_range_eV": 0.01, "absorption_of_a_small_sphere_in_water_um2_per_um3": {"400 to 700 nm": 8.5, "700 to 1350 nm": 1.8}, "mean_interband_ε2_from_800_to_2500_nm": 3.2}, "ground_state": {"method": "r²SCAN", "program": "dft", "energy_above_hull_meV_per_atom": 65, "magnetic_order": "none"}, "notes_on_the_results": {"notes": ["The free electrons' plasma energy is 3.27 eV (3.1 across c and 3.6 along c). The plasmon is given for light polarised along c, where the crystal conducts best. With the transitions between bands, the lowest plasmon lies at 0.81 eV, where that polarisation's ε₁ rises through zero and ε₂, with the free electrons' part, is 2.4. With such a loss a zero counts only if its width is under a fifth of its energy, and this one's width is 0.09 eV, which depends on the assumed damping. By axis, the lowest plasmons are: 0.69 eV across c and 0.81 eV along c.", "Up to 8 eV, the mean ε₂ of the transitions between bands has a local peak of 26 at 2.8 eV. For light polarised along c, the ε₂ of the transitions between bands first reaches 1 at 1.09 eV. It stays under 1 from the plasmon up to 1.09 eV, which is a clear window of 0.28 eV.", "At 633 nm, depending on the polarisation, it reflects 49% across c and 47% along c, a contrast of 2 points.", "Between 0.5 and 5 eV, a small sphere of it in water absorbs with its most prominent peak at 0.65 eV, where its cross-section for each volume is 14 μm² per μm³ and ε is −3.0 + 3.6i for the polarisation that absorbs most. By 5 eV that cross-section has risen further, to 55. The sphere's plasmon needs ε₁ near −3.5 and a small ε₂.", "From 3.67 eV to 4.23 eV, ε₁ is negative for one polarisation and positive for another, and that is the widest of several such stretches. But to count as hyperbolic it has to be larger in size than ε₂ in both, and no such range is 0.05 eV wide. Within that stretch it comes nearest at 4.04 eV, where ε is −2.8 + 8.7i across c and 3.4 + 9.8i along c."]}, "run_times": {"this_property": ["r²SCAN single point with independent-particle optics (5 atoms, 686 k-points, 76 bands, k·p interpolation between the k-points): 34 s on 4 vCPUs (AMD EPYC)."]}}